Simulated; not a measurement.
{"formula": "Ti3SiC2", "space_group": "P6_3/mmc", "property": "sound speeds, the Debye temperature, and rough estimates of the thermal conductivity", "method": {"name": "Christoffel's equation for sound, starting from the crystal as relaxed in LDA", "program": "dft", "run_in": "LDA", "by_quantity": ["Debye temperature, longitudinal speed of sound, transverse speed of sound: LDA, from the elastic constants"], "in_general": "The elastic constants, from strained cells in the ground state's own method, give the speeds and the Debye temperature. Cahill's model gives the conductivity of a glass, and Slack's formula a rough one for the crystal, with no scattering calculated and the anharmonicity guessed from Poisson's ratio. In our test on 51 measured crystals, with r²SCAN's elastic constants, Slack's was typically off by a factor of 2.6, either way. The ground state's own program gives the stresses. Our own scripts fit the elastic constants to them, and apply the published formulas."}, "structure": {"cell": {"a": 3.021, "c": 17.434}, "sites": [["Ti", "2a", 0, 0, 0], ["Ti", "4f", "1/3", "2/3", 0.1349], ["Si", "2b", 0, 0, 0.25], ["C", "4f", "1/3", "2/3", 0.5722]], "relaxed_in": "LDA", "starting_structure": "a measured one from the Crystallography Open Database"}, "values": {"longitudinal_sound_speed_of_a_polycrystal_in_km/s": 9.37, "shear_sound_speed_of_a_polycrystal_in_km/s": 5.73, "Debye_mean_of_the_sound_speeds_in_km/s": 6.33, "highest_sound_speed_in_any_direction_in_km/s": 9.53, "lowest_sound_speed_in_any_direction_in_km/s": 5.41, "acoustic_impedance_of_a_polycrystal_in_MRayl": 44.2, "Debye_temperature_from_the_elastic_constants_in_K": 835, "least_lattice_thermal_conductivity_at_300_K_by_Cahill's_model_in_W/(m_K)": 1.55, "lattice_thermal_conductivity_at_300_K_by_Slack's_formula_in_W/(m_K)": null}, "notes_on_the_results": {"notes": ["Sound, from the elastic constants by the DFT code's LDA: in a polycrystal 9.37 km/s lengthwise and 5.73 in shear, from a bulk modulus of 207 GPa, a shear modulus of 155 GPa and a density of 4.72 g/cm³. Its acoustic impedance is 44.2 MRayl.", "The three waves' speeds in km/s are 9.25, 6.02 and 5.66 along a; 9.04, 6.02 and 6.02 along c. Over all directions they range from 5.41 to 9.53.", "Debye temperature: 835 K, from a mean speed of 6.33 km/s, which is over the single crystal's directions and weights the slowest waves most.", "Cahill's model gives 1.55 W/(m K) at 300 K for the conductivity that its lattice would have as a glass, which is roughly the least that it could have.", "In LDA it is a metal, whose electrons carry and scatter heat, so Slack's estimate is left out."]}, "run_times": {"this_calculation": ["LDA relaxation in a fixed cell for the elastic constants, 4 runs (12 atoms, 1,936 k-points): from 10 s (4 steps) to 57 s (5 steps) on 16 vCPUs (AMD EPYC), summing to 2.1 min."]}}